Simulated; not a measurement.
{"formula": "ZnS", "space_group": "P6_3mc", "property": "elastic stiffness", "method": {"name": "r²SCAN, from the stresses under strains of about 1% with the atoms relaxed, at 0 K", "program": "dft", "known_error": "In our tests of r²SCAN on semiconductors and insulators without moments, the bulk modulus was typically 6% from the measured one (167 crystals), and the shear modulus 4%, mostly too high (57)."}, "notes": ["The constants are the independent ones, in Voigt's notation, with x along a and y in the plane of a and b.", "The first three moduli are a polycrystal's, as Hill's means of Reuss's and Voigt's bounds, and they give the sound speeds and the Debye temperature. The hydrostatic bulk modulus is a single crystal's, in the limit of zero pressure. The minimum conductivity is Cahill's estimate of what vibrations alone would carry in the same solid fully disordered, at high temperature, and isn't the crystal's.", "An elastically stable crystal can still have unstable vibrations.", "The remaining notes are on the crystal's structure and ground state.", "The gap in r²SCAN is typically 20 to 30% too narrow, by our tests."], "structure": {"cell": {"a": 3.809, "c": 12.466}, "sites": [["Zn", "2a", 0, 0, 0], ["Zn", "2b", "1/3", "2/3", 0.25], ["S", "2a", 0, 0, 0.1871], ["S", "2b", "1/3", "2/3", 0.4375]], "relaxed_in": "r²SCAN", "starting_structure": "a measured one from the Crystallography Open Database"}, "values": {"bulk_modulus_GPa": 78.4, "shear_modulus_GPa": 35.6, "young_modulus_GPa": 92.7, "poisson_ratio": 0.3, "elastically_stable": true, "elastic_constants_GPa": {"C11": 129, "C12": 59.4, "C13": 45.0, "C33": 149, "C44": 30.3}, "density_g_per_cm3": 4.13, "hydrostatic_bulk_modulus_GPa": 78.4, "bulk_modulus_bounds_GPa": [78.4, 78.4], "shear_modulus_bounds_GPa": [35.0, 36.2], "universal_anisotropy_index": 0.18, "bulk_over_shear_modulus": 2.2, "young_moduli_along_x_y_z_GPa": [97.3, 97.3, 127], "linear_compressibilities_along_x_y_z_per_TPa": [4.32, 4.32, 4.11], "longitudinal_sound_speed_km_per_s": 5.52, "transverse_sound_speed_km_per_s": 2.93, "mean_sound_speed_km_per_s": 3.28, "debye_temperature_K": 362, "minimum_lattice_thermal_conductivity_W_per_m_K": 0.87}, "measured": ["Measured on ZnS (phase not stated): Debye temperature 315 K (calorimetric, low-temperature limit).", "Measured on ZnS (sphalerite, F-43m): Debye temperature 310 K.", "Measured on ZnS (cubic, F-43m): Debye temperature 330 K.", "Measured on ZnS (phase not stated): Poisson's ratio 0.29 (FLIR grade).", "Measured on ZnS (phase not stated): Poisson's ratio 0.3.", "Measured on ZnS (F-43m): Poisson's ratio 0.32 (295 K, Voigt-Reuss-Hill average of measured elastic constants).", "Measured on ZnS (phase not stated): Young's modulus 74.5 GPa (CVD).", "Measured on ZnS (F-43m): Young's modulus 74.5 GPa (Cleartran grade).", "Measured on ZnS (F-43m): Young's modulus 74.5 GPa (Cleartran).", "Measured on ZnS (zincblende, F-43m): bulk modulus 75 GPa.", "Measured on ZnS (zincblende, F-43m): bulk modulus 77.6 GPa.", "Measured on ZnS (sphalerite, F-43m): bulk modulus 76.5 GPa (isothermal).", "Measured on ZnS (phase not stated): density 4.06 g/cm³ (single crystal, synthetic).", "Measured on ZnS (phase not stated): density 4.09 g/cm³ (298 K, CVD).", "Measured on ZnS (phase not stated): density 4.1 g/cm³ (Ag-activated, small amount).", "Measured on ZnS (sphalerite, F-43m): longitudinal speed of sound 5.36 km/s.", "Measured on ZnS (phase not stated): longitudinal speed of sound 5.51 km/s.", "Measured on ZnS (sphalerite, F-43m): longitudinal speed of sound 5.31 km/s (mean value for mineral).", "Measured on ZnS (cubic, F-43m): shear modulus 33 GPa (293 K, polycrystal average from single-crystal data).", "Measured on ZnS (cubic, F-43m): shear modulus 33 GPa (polycrystal, 293 K).", "Measured on ZnS (cubic, F-43m): shear modulus 31.5 GPa.", "Measured on ZnS (F-43m): transverse speed of sound 2.776 km/s (295 K, Voigt-Reuss-Hill average of measured elastic constants).", "Measured on ZnS (sphalerite, F-43m): transverse speed of sound 2.56 km/s.", "Measured on ZnS (F-43m): transverse speed of sound 2.78 km/s (from the shear modulus and density)."], "ground_state": {"method": "r²SCAN", "program": "dft", "energy_above_hull_meV_per_atom": 0, "magnetic_order": "none"}, "run_times": {"this_property": ["r²SCAN relaxation in a fixed cell for the elastic constants, 3 runs (8 atoms, 192 k-points): from 9 s (1 step) to 33 s (5 steps) on 4 vCPUs (Intel Xeon), summing to 65 s.", "r²SCAN relaxation in a fixed cell for the elastic constants, 2 runs (8 atoms, 192 k-points, 4 steps): 11 to 14 s each on 16 vCPUs (AMD EPYC).", "Together these used 11 vCPU-minutes."]}}